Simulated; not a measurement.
{"material": "amorphous SiO₂/largely crystalline HfO₂ with an oxide layer of 75% Na and 25% Ga", "family": "dipole layers between amorphous silica and largely crystalline hafnia", "design": {"dopant": "Ga", "codopant": "Na", "share": 75}, "added_cations_1e14_per_cm2": {"Ga": 1.81, "Na": 5.44}, "method": "Learned potentials made this structure. NEP89 quenched the two films, and PET-MAD relaxed them, and then, with every mass set to 25 u, melted the middle of the stack at 5000 K, held it at 3200 K for 4.5 ps, cooled it to 1400 K in 9 ps and then to 100 K, and relaxed it. r²SCAN at 500 eV (PAW, Γ point, dipole correction) then relaxed it for up to 12 steps, towards 0.12 eV/Å. Atoms tagged 0 stayed where the potentials put them, and those tagged 2 moved as one body. The undoped stacks' and crystalline oxides' values were calculated beforehand in the DFT code, with the same PAW files. A threshold shift is the vacuum step of a blank, which is the same stack with a layer of HfO₂, less this stack's.", "check_against_measurements": "This method missed its check: for six elements, differences between mean shifts were 0.32 V off, where 0.25 was allowed and predicting no change gives 0.44. That supports a large change's direction, and not its size. The other quantities are unchecked. No measured shift was compared for Ga. No measured shift was compared for Na.", "limits": "There is no silicon channel, gate metal or fixed charge, and the layer was put at the interface by hand. The potentials have no explicit long-range electrostatics. PET-MAD's energies favour large dipoles more than r²SCAN's do, so it probably exaggerates differences between layers. The slab's free faces can set its gap. The melt's height is fixed by an assumed volume for each oxide, which the added thickness mostly repeats.", "note": "This is one small glass. Its step scatters from glass to glass by 0.6 to 1.2 V, depending on the layer, so only the mean of many is a prediction. A state's shares are as the DFT code divides it among the atoms, and another division would give other shares.", "zero_of_the_shifts": "The blank only adds HfO₂ to HfO₂, which should shift nothing, yet its vacuum step lies 0.26 ± 0.05 V from that of the stack with no layer, for an unknown cause. So the zero of these shifts is unsure by about that much, and those from the blank were mostly more negative than the measured ones.", "threshold_shift_of_all_cells_V": {"mean": -1.174, "standard_error": 0.081, "cells": 125, "mean_from_the_stack_with_no_layer": -0.91}, "r2SCAN": {"vacuum_step_hafnia_less_silica_eV": 0.099, "slab_gap_eV": 4.032, "highest_filled_state_shares": {"O": 0.94, "Si": 0.0, "Hf": 0.05, "Na": 0.0, "Ga": 0.01}, "lowest_empty_state_shares": {"O": 0.58, "Si": 0.12, "Hf": 0.08, "Na": 0.16, "Ga": 0.06}, "threshold_shift_V": -1.721, "largest_force_left_eV_per_angstrom": 0.063, "dopants": {"Ga": {"effective_coordination_number": 3.87, "oxygen_bond_angstrom": 1.849, "share_of_its_oxygens_on_Si": 0.5, "share_of_its_oxygens_on_Hf": 0.5}, "Na": {"effective_coordination_number": 3.83, "oxygen_bond_angstrom": 2.371, "share_of_its_oxygens_on_Si": 0.7, "share_of_its_oxygens_on_Hf": 0.4}}, "Si_O_Si_bridges": 43, "oxygens_on_one_Si": 10, "O_O_bonds": 0}, "structure_from_the_learned_potentials": {"cell_angstrom": [10.5, 10.5, 28.0], "elements": "O Si O Si O O O Si Si Si Si O O O O O O O Si O O O O O O O O Si Si O O O Si Si Si Si O O O O O Si O Si Si O O Si O O O Si Si Si O O Si O O O O O O O O O O Si Si O O Si O O O O Hf O Hf O Hf O O O O O O O Hf O O O O Hf O Hf Hf Hf Hf Hf O O O O O O O O Hf Hf O O O O O O O O Hf Hf O O Hf O Hf O O Hf O Hf O Hf O O Hf O Hf O Hf Hf O Hf O O Na Na Ga O Na Ga O Na O O O Na Na O", "tags": "11100011011101111000110011011101001011001111000111100000000100000100000112211211111112122112122122112222121111211122211212222222211211212212112211111111111111", "positions_angstrom": [[8.683, 3.79, 11.214], [3.05, 2.494, 11.903], [6.721, 1.63, 13.123], [8.991, 2.382, 6.295], [5.299, 9.043, 7.194], [9.316, 6.219, 5.209], [2.235, 9.651, 12.952], [1.516, 0.07, 11.911], [4.609, 7.704, 7.777], [1.906, 4.994, 11.107], [5.689, 2.835, 13.087], [1.994, 10.408, 10.322], [9.418, 9.768, 7.556], [1.729, 1.668, 12.326], [7.127, 5.241, 9.72], [2.573, 6.5, 10.95], [4.285, 5.201, 9.541], [3.86, 3.095, 8.082], [1.38, 1.75, 6.654], [6.755, 5.609, 5.202], [2.879, 4.095, 12.048], [4.368, 7.75, 9.372], [10.026, 8.776, 5.208], [5.055, 3.831, 5.943], [6.088, 3.899, 11.897], [8.74, 0.727, 9.851], [8.08, 2.36, 7.649], [4.226, 6.538, 10.504], [9.453, 5.242, 11.408], [8.723, 6.084, 12.508], [10.437, 7.407, 7.407], [5.296, 3.754, 14.373], [5.292, 5.45, 5.875], [2.692, 6.386, 6.226], [2.732, 0.999, 9.357], [8.342, 5.941, 8.835], [5.035, 6.865, 11.784], [9.629, 5.782, 9.823], [0.071, 2.704, 6.567], [8.96, 0.892, 5.59], [1.864, 4.323, 9.621], [8.932, 1.775, 15.482], [0.504, 4.998, 11.846], [9.202, 10.058, 10.898], [9.948, 10.167, 6.058], [8.339, 5.241, 7.394], [8.464, 3.611, 5.376], [7.613, 1.468, 8.946], [8.001, 9.651, 11.92], [10.411, 10.49, 11.845], [4.28, 2.018, 12.795], [4.161, 2.634, 6.56], [5.199, 0.071, 7.709], [8.218, 5.172, 5.775], [0.951, 0.298, 6.056], [2.693, 2.35, 5.888], [10.4, 7.28, 5.776], [2.547, 5.174, 7.319], [3.906, 0.121, 8.687], [9.994, 8.885, 9.91], [8.208, 7.57, 8.676], [5.4, 6.366, 7.242], [3.919, 6.022, 5.192], [6.625, 0.3, 8.417], [1.715, 1.569, 8.217], [3.322, 2.118, 10.349], [4.995, 1.237, 6.583], [9.597, 8.398, 8.406], [3.162, 4.442, 8.647], [3.12, 7.67, 7.12], [1.366, 6.71, 5.374], [7.147, 3.875, 10.674], [5.452, 2.766, 19.118], [1.902, 9.725, 22.804], [1.902, 6.227, 22.808], [3.228, 0.234, 16.921], [4.052, 4.387, 18.682], [1.9, 2.724, 22.804], [6.842, 9.634, 17.034], [0.214, 6.261, 19.177], [4.22, 0.881, 18.566], [2.954, 6.161, 19.032], [2.688, 2.587, 15.504], [5.338, 4.304, 17.024], [2.944, 9.664, 19.174], [4.307, 4.477, 20.795], [5.555, 7.948, 17.126], [9.556, 4.482, 20.793], [3.052, 7.975, 22.38], [5.764, 1.037, 17.138], [0.206, 9.72, 19.179], [9.56, 7.974, 20.795], [2.808, 7.925, 17.15], [3.049, 0.975, 22.377], [6.827, 0.977, 20.991], [1.552, 6.326, 17.617], [0.466, 9.725, 21.275], [5.717, 6.226, 21.279], [1.693, 9.643, 17.646], [9.347, 8.051, 18.653], [9.553, 0.981, 20.792], [1.582, 4.477, 20.99], [9.593, 9.729, 22.743], [9.591, 2.729, 22.744], [8.234, 2.698, 18.741], [9.594, 6.226, 22.75], [5.485, 9.702, 19.018], [0.328, 8.006, 17.239], [4.185, 7.988, 18.67], [9.368, 4.512, 18.676], [6.831, 4.478, 20.989], [0.302, 4.691, 17.211], [6.752, 9.806, 15.014], [5.471, 6.18, 19.095], [4.303, 0.976, 20.794], [7.154, 6.226, 22.807], [4.344, 9.728, 22.752], [8.461, 0.914, 16.831], [6.837, 2.797, 17.31], [8.298, 0.977, 22.376], [2.965, 2.673, 18.426], [4.344, 6.224, 22.748], [8.303, 7.976, 22.379], [1.586, 7.976, 20.988], [3.049, 4.474, 22.378], [7.15, 2.728, 22.806], [6.834, 7.975, 20.99], [5.713, 2.728, 21.278], [7.152, 9.725, 22.805], [9.529, 0.974, 18.641], [0.655, 0.908, 17.321], [5.714, 9.725, 21.279], [0.212, 2.803, 19.06], [7.934, 4.69, 17.143], [0.464, 2.727, 21.275], [7.656, 2.769, 15.423], [8.301, 4.477, 22.378], [1.578, 0.976, 20.988], [1.355, 2.891, 17.032], [0.466, 6.228, 21.279], [10.282, 2.65, 15.651], [6.846, 6.32, 17.596], [4.308, 7.982, 20.797], [4.34, 2.726, 22.747], [3.435, 7.842, 13.086], [7.119, 7.49, 12.089], [7.612, 0.093, 13.566], [8.049, 7.852, 17.016], [8.667, 4.692, 14.497], [3.998, 3.849, 15.635], [2.84, 4.834, 16.814], [1.051, 1.14, 14.442], [8.224, 9.79, 18.659], [6.798, 2.545, 9.821], [9.182, 0.757, 14.264], [4.417, 0.669, 15.021], [1.941, 8.279, 9.537], [8.205, 6.311, 19.056]]}, "structure_after_r2SCAN": {"cell_angstrom": [10.5, 10.5, 28.0], "elements": "O Si O Si O O O Si Si Si Si O O O O O O O Si O O O O O O O O Si Si O O O Si Si Si Si O O O O O Si O Si Si O O Si O O O Si Si Si O O Si O O O O O O O O O O Si Si O O Si O O O O Hf O Hf O Hf O O O O O O O Hf O O O O Hf O Hf Hf Hf Hf Hf O O O O O O O O Hf Hf O O O O O O O O Hf Hf O O Hf O Hf O O Hf O Hf O Hf O O Hf O Hf O Hf Hf O Hf O O Na Na Ga O Na Ga O Na O O O Na Na O", "tags": "11100011011101111000110011011101001011001111000111100000000100000100000112211211111112122112122122112222121111211122211212222222211211212212112211111111111111", "positions_angstrom": [[8.737, 3.787, 11.114], [3.204, 2.488, 11.929], [6.975, 1.679, 13.005], [8.991, 2.382, 6.295], [5.299, 9.043, 7.194], [9.316, 6.219, 5.209], [2.185, 9.568, 12.911], [1.557, 0.1, 11.92], [4.609, 7.704, 7.777], [1.96, 4.962, 11.127], [5.927, 2.868, 12.993], [2.047, 10.433, 10.336], [9.418, 9.768, 7.556], [1.922, 1.637, 12.412], [7.124, 5.242, 9.67], [2.619, 6.473, 10.97], [4.298, 5.2, 9.53], [3.86, 3.095, 8.082], [1.38, 1.75, 6.654], [6.755, 5.609, 5.202], [2.952, 4.082, 12.057], [4.377, 7.742, 9.372], [10.026, 8.776, 5.208], [5.055, 3.831, 5.943], [6.136, 3.949, 11.791], [8.772, 0.729, 9.789], [8.08, 2.36, 7.649], [4.262, 6.529, 10.507], [9.498, 5.23, 11.375], [8.783, 6.072, 12.482], [10.437, 7.407, 7.407], [5.71, 3.788, 14.289], [5.292, 5.45, 5.875], [2.692, 6.386, 6.226], [2.753, 1.021, 9.362], [8.342, 5.941, 8.835], [5.091, 6.875, 11.771], [9.65, 5.798, 9.797], [0.071, 2.704, 6.567], [8.96, 0.892, 5.59], [1.883, 4.306, 9.633], [9.425, 1.925, 15.328], [0.542, 4.971, 11.831], [9.28, 10.096, 10.846], [9.948, 10.167, 6.058], [8.339, 5.241, 7.394], [8.464, 3.611, 5.376], [7.62, 1.459, 8.93], [8.141, 9.663, 11.908], [10.471, 10.655, 11.729], [4.499, 2.06, 12.754], [4.161, 2.634, 6.56], [5.199, 0.071, 7.709], [8.218, 5.172, 5.775], [0.951, 0.298, 6.056], [2.693, 2.35, 5.888], [10.4, 7.28, 5.776], [2.547, 5.174, 7.319], [3.906, 0.121, 8.687], [10.04, 8.891, 9.891], [8.208, 7.57, 8.676], [5.4, 6.366, 7.242], [3.919, 6.022, 5.192], [6.625, 0.3, 8.417], [1.715, 1.569, 8.217], [3.378, 2.127, 10.352], [4.995, 1.237, 6.583], [9.597, 8.398, 8.406], [3.162, 4.442, 8.647], [3.12, 7.67, 7.12], [1.366, 6.71, 5.374], [7.197, 3.88, 10.599], [6.059, 2.988, 18.972], [2.542, 9.93, 22.644], [2.543, 6.432, 22.648], [3.803, 0.455, 16.771], [4.654, 4.605, 18.548], [2.54, 2.93, 22.644], [7.416, 9.848, 16.998], [0.834, 6.458, 19.014], [4.8, 1.109, 18.418], [3.561, 6.377, 18.878], [3.166, 2.773, 15.375], [5.897, 4.483, 16.874], [3.571, 9.874, 19.024], [4.947, 4.683, 20.634], [6.153, 8.129, 17.004], [10.197, 4.688, 20.633], [3.693, 8.181, 22.219], [6.33, 1.265, 17.016], [0.834, 9.921, 19.021], [10.2, 8.18, 20.635], [3.418, 8.131, 16.997], [3.689, 1.181, 22.216], [7.468, 1.183, 20.831], [2.152, 6.531, 17.459], [1.107, 9.93, 21.114], [6.358, 6.432, 21.118], [2.308, 9.834, 17.51], [9.974, 8.258, 18.506], [10.194, 1.187, 20.632], [2.222, 4.683, 20.83], [10.233, 9.934, 22.582], [10.231, 2.935, 22.584], [8.848, 2.905, 18.57], [10.235, 6.432, 22.59], [6.112, 9.913, 18.839], [0.93, 8.205, 17.074], [4.79, 8.176, 18.522], [9.967, 4.719, 18.522], [7.472, 4.684, 20.828], [0.867, 4.9, 17.027], [7.162, 9.966, 14.973], [6.092, 6.368, 18.943], [4.943, 1.182, 20.634], [7.794, 6.432, 22.647], [4.984, 9.933, 22.592], [9.004, 1.074, 16.699], [7.401, 3.012, 17.181], [8.939, 1.183, 22.216], [3.564, 2.899, 18.24], [4.984, 6.43, 22.587], [8.943, 8.181, 22.218], [2.227, 8.182, 20.828], [3.69, 4.68, 22.218], [7.791, 2.934, 22.645], [7.474, 8.181, 20.83], [6.354, 2.933, 21.118], [7.793, 9.931, 22.645], [10.119, 1.168, 18.491], [1.217, 1.079, 17.14], [6.355, 9.931, 21.119], [0.825, 3.004, 18.885], [8.518, 4.897, 16.976], [1.104, 2.933, 21.115], [8.155, 2.924, 15.267], [8.941, 4.683, 22.218], [2.218, 1.182, 20.827], [1.867, 3.071, 16.883], [1.106, 6.433, 21.118], [10.78, 2.789, 15.499], [7.469, 6.545, 17.458], [4.949, 8.188, 20.637], [4.981, 2.932, 22.586], [3.496, 7.847, 13.117], [7.183, 7.537, 12.218], [7.975, 0.22, 13.517], [8.652, 8.095, 16.896], [9.254, 4.848, 14.576], [4.488, 4.008, 15.565], [3.419, 5.088, 16.642], [1.609, 1.034, 14.596], [8.843, 9.994, 18.575], [6.806, 2.536, 9.794], [9.588, 0.879, 14.12], [5.113, 0.811, 14.989], [1.934, 8.28, 9.704], [8.828, 6.514, 18.902]]}, "run_times": ["melt and quench of 2 cells with the learned potential PET-MAD, 64 runs (158 atoms): 2,685 to 6,241 s each on 4 vCPUs (AMD EPYC, Intel Xeon).", "r²SCAN relaxation, 125 runs (158 atoms): 138 to 780 s each on 16 vCPUs (AMD EPYC, Intel Xeon).", "HSE06 single point, 4 runs (158 atoms): 514 to 1,085 s each on 16 vCPUs (AMD EPYC, Intel Xeon)."]}